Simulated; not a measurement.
{"formula": "LuRe2", "space_group": "P6_3/mmc", "property": "Bader charges", "method": {"name": "r²SCAN, with Bader's analysis of the density", "program": "our DFT code", "known_error": "In our tests on over 100 crystals, our DFT code's and VASP's mean charges of an element differed by 0.01 e in the median, and by about 0.3 e at most, in perchlorates, where our DFT code's match a calculation with all the electrons."}, "notes": ["A Bader charge is not an oxidation state: in a salt it's usually smaller, and in an alloy it also counts how the atoms share the space.", "Our own script averages the atoms' charges, and gives any maximum of the density on a bond between two like atoms of a non-metal or metalloid to those atoms.", "Electrons between the atoms, as in an electride, count as an atom's unless the density has a maximum there.", "The values leave out spin–orbit coupling."], "values": {"mean_charges_e": {"Lu": 1.58, "Re": -0.79}, "mean_basin_volumes_Å3": {"Lu": 13.5, "Re": 20.1}}, "structure": {"cell": {"a": 5.34, "c": 8.701}, "sites": [["Lu", "4f", "1/3", "2/3", 0.0621], ["Re", "2a", 0, 0, 0], ["Re", "6h", 0.8288, 0.6576, 0.25]], "relaxed_in": "r²SCAN", "starting_structure": "a calculated one from the Materials Project"}, "ground_state": {"method": "r²SCAN", "program": "our DFT code", "energy_above_hull_meV_per_atom": 0, "magnetic_order": "none"}, "run_times": {"this_property": ["Our DFT code, r²SCAN single point with Bader charges (12 atoms, 486 k-points): 48 s on 4 vCPUs (AMD EPYC)."]}}